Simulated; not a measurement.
{"formula": "Cs2RbCrH6", "space_group": "Fm-3m", "property": "electric field gradients and quadrupole couplings", "method": {"name": "r²SCAN", "program": "dft", "known_error": "In our tests on 74 crystals, none a known magnet or with a U, 83 quadrupole couplings lay typically 10% from the measured ones, but small ones can be far off, and in four salts with nearly degenerate d orbitals Fe's Mössbauer splittings were mostly 1.6 to 3 times too large."}, "notes": ["The gradients are for atoms at rest. Vzz is the tensor's principal value of largest size. A coupling is the size of eQVzz/h, for the isotope's tabulated quadrupole moment Q (Stone, IAEA, INDC(NDS)-0833, 2021).", "The gradients are those of the magnetic state, whose order, uneven filling of the orbitals or slight distortion can give a site a gradient or an asymmetry that the structure's symmetry forbids. Where it makes a site's atoms differ, the largest is given. An NQR line leaves out the hyperfine field of that order, which would split it.", "Our tests had no ²H.", "The remaining notes are on the crystal's structure and ground state.", "r²SCAN can choose the wrong magnetic order, or give one to a crystal that really has none."], "caution": "The crystal's structure or ground state is in some doubt; see the notes after the results.", "values": {"sites": {"Cs": {"Vzz_1e21_V_per_m2": 0.008, "asymmetry": 0.0, "isotope": "133Cs", "quadrupole_coupling_size_MHz": 0.0006, "highest_NQR_line_MHz": 0.0001}, "Rb": {"Vzz_1e21_V_per_m2": 0.009, "asymmetry": 0.0, "isotope": "87Rb", "quadrupole_coupling_size_MHz": 0.028, "highest_NQR_line_MHz": 0.014}, "Cr": {"Vzz_1e21_V_per_m2": 0.0}, "H": {"Vzz_1e21_V_per_m2": 0.7, "asymmetry": 0.0, "Vzz_axis": "along ⟨100⟩ (towards a neighbouring Cr)", "isotope": "2H", "quadrupole_coupling_size_MHz": 0.048, "highest_NQR_line_MHz": 0.036}}}, "structure": {"cell": {"a": 9.056}, "sites": [["Cs", "8c", 0.25, 0.25, 0.25], ["Rb", "4a", 0, 0, 0], ["Cr", "4b", 0.5, 0.5, 0.5], ["H", "24e", 0.3059, 0, 0]], "relaxed_in": "r²SCAN", "starting_structure": "a calculated one from the Alexandria database"}, "ground_state": {"method": "r²SCAN", "program": "dft", "energy_above_hull_meV_per_atom": 0, "magnetic_order": "antiferromagnetic"}, "notes_on_the_results": {"notes": ["Among the atoms of H, Vzz lies along 3 different directions.", "The remaining notes are on the crystal's structure and ground state.", "Without a U, the gap in r²SCAN of a compound with moments on an open d shell can be several times too narrow."]}, "run_times": {"this_property": ["r²SCAN single point with electric field gradients (20 atoms, 108 k-points, spin-polarised): 6 s on 16 vCPUs (AMD EPYC)."]}}